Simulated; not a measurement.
{"formula": "Mn3OF5", "space_group": "P-1", "property": "magnetic ground state among collinear orders", "method": {"name": "r²SCAN+U (U = 1.7 eV on Mn)", "program": "dft", "known_error": "On oxides and halides with a U in our tests, it told rightly whether a magnet has a net moment or is an antiferromagnet in 158 of 184, missed measured ordered moments by 0.3 μB on average, and gave an order to 10 of 11 that really have none. Its competing phases and elements may have used any of our builds. Put on one zero, their energies agreed within 0.13 meV per atom in nine of ten, but about one magnetic run in fifty ended in another state."}, "notes": ["The moments are spins alone, and a site's is that within a sphere whose radius is about 0.4 of its atom's shortest bond.", "A label such as Mn1 counts that element's sites, in the structure's order.", "In our tests on five chlorides and bromides, the gap in r²SCAN with a U was up to 1.5 eV too narrow. We have tested no fluoride, whose gap may be several eV too narrow."], "caution": "Some of these results are doubtful; see the notes after them.", "structure": {"cell": {"a": 4.797, "b": 5.658, "c": 8.112, "alpha": 87.64, "beta": 89.32, "gamma": 86.64}, "sites": [["Mn", "1a", 0, 0, 0], ["Mn", "1e", 0.5, 0.5, 0], ["Mn", "2i", 0.0004, 0.3363, 0.6637], ["Mn", "2i", 0.4625, 0.8522, 0.6908], ["O", "2i", 0.2871, 0.781, 0.9196], ["F", "2i", 0.1775, 0.9768, 0.2306], ["F", "2i", 0.1898, 0.6418, 0.5697], ["F", "2i", 0.2144, 0.2786, 0.8941], ["F", "2i", 0.315, 0.4696, 0.221], ["F", "2i", 0.3199, 0.1494, 0.549]], "relaxed_in": "r²SCAN+U (U = 1.7 eV on Mn)", "starting_structure": "a calculated one from the Materials Project"}, "values": {"magnetic_order": "ferrimagnetic", "kind_of_order_is_decided_in_this_method": true, "net_moment_μB_per_formula_unit": 4.0, "magnetisation_T": 0.42, "site_moments_μB": {"Mn1": 3.54, "Mn2": 3.54, "Mn3": -4.19, "Mn4": 4.15, "O": -0.08, "F2": -0.03}, "list_of_orders": [{"order": "the ground state's order (spins opposed in none of the Mn2–Mn4 pairs at 3.14 Å, none of the Mn3–Mn3 pairs at 3.19 Å, all of the Mn1–Mn3 pairs at 3.26 Å, all of the Mn2–Mn3 pairs at 3.72 Å, none of the Mn1–Mn4 pairs at 3.78 Å, all of the Mn3–Mn4 pairs at 3.87 Å and all at 3.97 Å)", "energy_meV_per_magnetic_atom": -5.8}, {"order": "spins opposed in none of the Mn2–Mn4 pairs at 3.14 Å, none of the Mn3–Mn3 pairs at 3.19 Å, none of the Mn1–Mn3 pairs at 3.26 Å, none of the Mn2–Mn3 pairs at 3.72 Å, all of the Mn1–Mn4 pairs at 3.78 Å, all of the Mn3–Mn4 pairs at 3.87 Å and none at 3.97 Å", "energy_meV_per_magnetic_atom": -4.1}, {"order": "spins opposed in none of the Mn2–Mn4 pairs at 3.14 Å, all of the Mn3–Mn3 pairs at 3.19 Å, none of the Mn1–Mn3 pairs at 3.26 Å, none of the Mn2–Mn3 pairs at 3.72 Å, all of the Mn1–Mn4 pairs at 3.78 Å, half of the Mn3–Mn4 pairs at 3.87 Å and all at 3.97 Å", "energy_meV_per_magnetic_atom": -3.4}, {"order": "parallel spins", "energy_meV_per_magnetic_atom": 0}, {"order": "spins opposed in all of the Mn2–Mn4 pairs at 3.14 Å, none of the Mn3–Mn3 pairs at 3.19 Å, all of the Mn1–Mn3 pairs at 3.26 Å, none of the Mn2–Mn3 pairs at 3.72 Å, none of the Mn1–Mn4 pairs at 3.78 Å, all of the Mn3–Mn4 pairs at 3.87 Å and all at 3.97 Å", "energy_meV_per_magnetic_atom": 23}]}, "ground_state": {"method": "r²SCAN+U", "program": "dft", "energy_above_hull_meV_per_atom": 42}, "notes_on_the_results": {"notes": ["By their coarse meshes of k-points, the list's energies can be several meV off.", "Another structure of this formula, one from the Materials Project in space group C2/m, lies 21 meV per atom below the crystal.", "Spins are parallel out to 3.18 Å, and opposed in all of the Mn1–Mn3 pairs at 3.26 Å and in all of the Mn3–Mn4 pairs at 3.42 Å.", "This is the lowest state found from 46 collinear starts. The list's distances and energies, per Mn, are from rougher runs with fewer k-points, on the structure relaxed from parallel spins. With the two compared states relaxed and with the full k-points, this state lies 6.5 meV per Mn below parallel spins. The list leaves out further states, from −3.1 up.", "The electrons with a U may settle in several states, and this is the lowest that a search found in this cell."]}}